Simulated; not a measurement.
{"formula": "CsSrNbSe4", "space_group": "P2_1/m", "property": "relaxed structure and formation energy", "method": {"name": "r²SCAN+rVV10", "program": "dft"}, "notes": ["A learned potential took the relaxation's first steps, and DFT finished it. No distortion of lower symmetry was looked for, except any that an order of spins or orbitals brings, so the crystal may be unstable against one.", "The hull is built from a list of measured and predicted phases of these elements, in the same method. Most of those were relaxed by a learned potential and then loosely by DFT, which in a few left the potential's cell as it was.", "In our tests the cohesive energies of 22 transition metals missed by 0.4 eV per atom on average, and a compound carries its elements' errors in proportion.", "A label such as Se1 counts that element's sites, in the structure's order.", "Our list of phases has no other structure of this formula, so none was compared.", "The gap in r²SCAN+rVV10 is typically 20 to 30% too narrow, by our tests."], "structure": {"cell": {"a": 7.09, "b": 7.216, "c": 9.826, "beta": 108.8}, "sites": [["Cs", "2e", 0.2236, 0.25, 0.4326], ["Sr", "2e", 0.2712, 0.25, 0.9549], ["Nb", "2e", 0.7038, 0.25, 0.8196], ["Se", "2e", 0.9026, 0.25, 0.0672], ["Se", "2e", 0.9061, 0.25, 0.6656], ["Se", "4f", 0.4815, 0.5104, 0.7757]], "relaxed_in": "r²SCAN+rVV10", "before_relaxation": {"source": "a calculated one from the Alexandria database", "space_group": "P2_1/m", "cell": {"a": 7.261, "b": 7.342, "c": 9.976, "beta": 107.68}, "sites": [["Cs", "2e", 0.2292, 0.25, 0.4345], ["Sr", "2e", 0.2703, 0.25, 0.9534], ["Nb", "2e", 0.7123, 0.25, 0.8261], ["Se", "2e", 0.9065, 0.25, 0.0686], ["Se", "2e", 0.9132, 0.25, 0.6721], ["Se", "4f", 0.4941, 0.5085, 0.7836]]}}, "values": {"formation_energy_eV_per_atom": -1.499, "energy_above_hull_meV_per_atom": 20, "cohesive_energy_eV_per_atom": 4.4, "band_gap_eV": 1.95, "gap_is_direct": false, "least_direct_gap_eV": 2.03, "density_g_per_cm3": 4.39, "volume_Å3_per_atom": 33.99, "magnetic_order": "none", "dimensions_of_bonding": 3, "is_polar": false, "nearest_neighbours_Å": {"Nb–Se": 2.39, "Sr–Se": 3.15, "Cs–Se": 3.58}, "neighbours": {"Cs": "8 Se at 3.58 to 3.78 Å", "Sr": "8 Se (6 at 3.15 to 3.25 and 2 at 3.80 Å) and 2 Nb at 3.72 and 3.81 Å [1 more Se at 4.25 Å]", "Nb": "4 Se (1 at 2.39 and 3 at 2.40 Å) [NbSe₄ tetrahedron, angles 103 to 112°]", "Se1": "1 Nb at 2.39 Å, 3 Sr (1 at 3.15 and 2 at 3.80 Å) and 1 Cs at 3.58 Å", "Se2": "1 Nb at 2.40 Å, 1 Sr at 3.17 Å and 3 Cs (1 at 3.69 and 2 at 3.77 Å)", "Se3": "1 Nb at 2.40 Å, 2 Sr at 3.17 and 3.25 Å and 2 Cs at 3.78 Å"}, "lowest_mixture_of_other_formulas": [{"formula": "CsNbSe3", "space_group": "Cmc2_1", "share_of_atoms": 0.714, "formation_energy_eV_per_atom": -1.172, "structure_is_from": "Alexandria"}, {"formula": "SrSe", "space_group": "Fm-3m", "share_of_atoms": 0.286, "formation_energy_eV_per_atom": -2.388, "structure_is_from": "the Materials Project"}], "energy_above_that_mixture_meV_per_atom": 20}, "notes_on_the_results": {"notes": ["Through its 8 Se, Sr shares edges with 4 Sr and 4 Nb, and corners with 2 Sr. Through its 4 Se, Nb shares edges with 4 Sr. That count leaves out Cs.", "The formation energy is relative to bcc Cs, fcc Sr (ferromagnetic in r²SCAN+rVV10, unlike the real metal; the moments lower that metal by about 8 meV per Sr atom), bcc Nb and trigonal Se.", "No moments survive from a start with parallel spins.", "The band gap is indirect, from a point near k = (0.35, 0, 0.24) to Γ. The least direct gap lies at a point near k = (0.16, 0, 0.02). Here k is in the reciprocal axes of the conventional cell."], "on_the_method": {"known_error": "On compounds with a large volume per atom in our tests, it missed measured formation enthalpies by 0.06 eV per atom and volumes by 1.7% on average. Its competing phases and elements may have used any of our builds. Put on one zero, their energies agreed within 0.13 meV per atom in nine of ten, but about one magnetic run in fifty ended in another state."}}, "run_times": {"relaxation_and_ground_state": ["The learned potential PET-MAD, first guess at the structure, which DFT may not use (14 atoms): 15 s on 4 vCPUs (AMD EPYC).", "r²SCAN+rVV10 single point (14 atoms, 24 k-points, spin-polarised): 39 s on 4 vCPUs (Intel Xeon).", "r²SCAN+rVV10 single point (14 atoms, 90 k-points): 19 s on 16 vCPUs (Intel Xeon).", "r²SCAN+rVV10 relaxation (14 atoms, 24 k-points, 8 steps): 10 s on 16 vCPUs (AMD EPYC).", "r²SCAN+rVV10 single point with band energies, 3 runs (14 atoms, 24 k-points): from 7 s (bands at 32 k-points) to 36 s (bands at 76 k-points) on 16 vCPUs, summing to 59 s.", "r²SCAN+rVV10 single point with band energies (14 atoms, 24 k-points, bands at 10 k-points): 23 s on 4 vCPUs (Intel Xeon).", "Together these used 29 vCPU-minutes."]}}